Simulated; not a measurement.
{"material": "amorphous Ge₄₀Sb₉Te₅₁", "family": "selector and phase-change alloys", "design": {"base": "Te", "second": "Ge", "second_percent": 40, "third": "Sb", "third_percent": 9, "fourth": null, "fourth_percent": 0}, "nominal_atomic_percent": {"Ge": 40.0, "Sb": 9.0, "Te": 51.0}, "method": "A learned potential (a NEP) cooled 6 melts of about 99 atoms (starting temperature 1200 K) at 0.7 to 6.3 K/ps, under 0.3 GPa, and another, PET-MAD, annealed them. r²SCAN+rVV10 then relaxed each glass's atoms and volume at 0 K. The melts were cooled under a load, which was chosen to bring six trial glasses near their measured densities. So fast a quench leaves more disorder than a real glass has, and the composition may really crystallise or unmix. The cells were relaxed in r²SCAN+rVV10 at one k-point, without spin, first by VASP and then more tightly by our DFT code, which moved a cell's atoms by up to 0.21 Å. The density, the neighbours, the spectrum and HSE06's levels are our DFT code's, of the cells as it left them. The moduli, the formation energy and any dielectric constant are VASP's, of the cells as VASP had left them. A cell counts as relaxed if no force is over 0.15 eV/Å. A learned potential proposes how the ions follow a strain or a field, and directions in which it slides are pinned. That can leave one cell's modulus a fifth too high. The moduli are Voigt's averages, an upper bound. Neighbours are counted within 0.4 Å of the sum of their covalent radii but not across four-membered rings, and their means are over the atoms. The mean bond length averages each kind of bond's median. The formation energy is from the elements' crystals and molecules, whose runs had their own cutoff and k-meshes, with no correction. The electrons' responses are plain r²SCAN's. The spectrum is our DFT code's, of independent electrons on a 2×2×2 mesh, with the empty bands raised by HSE06's shift. Tauc's line is fitted where α is 100,000 to 400,000 per cm. The index is at 1550 nm, from that spectrum alone. The index leaves out the defects' absorption, below the Tauc gap or under 0.25 eV in r²SCAN. A nearly gapless cell's index can be a fifth from the others'. The gap between a cell's HSE06 levels is left out where its gap at Γ in r²SCAN+rVV10 is under 0.25 eV, as such a cell may have a lower state with spin. In plain r²SCAN the mean gap of the cells whose HSE06 gaps are given is 0.46 eV at Γ, but 0.16 eV on the spectrum's mesh, so a gap at Γ can overstate a cell's band gap.", "check_against_measurements": {"summary": "Against measurements on chalcogenide films and glasses, this method's mean error, and its root-mean-square error in a change, were: density 3% low and 4% (32 cases, and 1 with no value); Young's modulus 14% low and 20% (32 cases); index 7% high and 11% (18 cases); dielectric constant κ 4% high and 24% (8 cases, and 2 with no value); Tauc gap 22% low and 29% (27 cases). Over amorphous materials of all sorts, they were 1% high and 2% for 50 bond lengths, and 1% high and 13% for 53 coordination numbers. Between like materials the Tauc gap did no better than predicting no change. There were too few cases to judge dielectric constant κ. No formation energy or thermal conductivity was compared. The check didn't have our DFT code's relaxation, spectra and levels, so the errors with those are untested.", "properties": {"density": {"bar": "met", "least_change_taken_as_resolved": "10%"}, "Young's modulus": {"bar": "missed, with an error in a change of 20%, against a bar of 13% and 44% for predicting no change", "least_change_taken_as_resolved": "22%"}, "refractive index": {"bar": "missed, with an error in a change of 11%, against a bar of 3.5% and 22% for predicting no change", "least_change_taken_as_resolved": "13%"}, "mean bond length": {"bar": "missed, with an error in a change of 2.7% among films, against a bar of 2% and 22% for predicting no change", "least_change_taken_as_resolved": "4%"}, "mean coordination number": {"bar": "missed, with an error in a change of 13% (15% among films), against a bar of 10% and 69% for predicting no change", "least_change_taken_as_resolved": "17%"}}, "failed": {"Tauc gap, between like materials": "an error in a change of 29%, against a bar of 9% and 24% for predicting no change"}}, "caution": "Some of these results are doubtful; see the notes after them.", "density_g_per_cm3": {"mean": 5.633, "standard_error": 0.03, "cells": 5}, "youngs_modulus_gpa": null, "refractive_index": null, "tauc_gap_ev": {"mean": 0.481, "standard_error": 0.044, "cells": 5}, "mean_coordination": {"mean": 2.958, "standard_error": 0.031, "cells": 5}, "mean_bond_length_angstrom": {"mean": 2.741, "standard_error": 0.007, "cells": 5}, "formation_energy_ev_per_atom": {"mean": 0.053, "standard_error": 0.003, "cells": 5}, "reuss_lower_bound_on_youngs_modulus_gpa": null, "neighbours": {"Ge": {"Ge": {"number": 0.804, "median_distance_angstrom": 2.551}, "Sb": {"number": 0.131, "median_distance_angstrom": 2.742}, "Te": {"number": 2.548, "median_distance_angstrom": 2.732}}, "Sb": {"Ge": {"number": 0.591, "median_distance_angstrom": 2.742}, "Sb": {"number": 0.182, "median_distance_angstrom": 2.961}, "Te": {"number": 2.568, "median_distance_angstrom": 2.9}}, "Te": {"Ge": {"number": 1.996, "median_distance_angstrom": 2.732}, "Sb": {"number": 0.445, "median_distance_angstrom": 2.9}, "Te": {"number": 0.039, "median_distance_angstrom": 2.828}}}, "spectrum": {"note": "Near and below the gap it includes the defect states that so fast a quench leaves. There one cell's transition can dominate, and so coarse a mesh can exaggerate it. Points that those lowest transitions dominate are left out.", "photon_energy_ev": [1.0, 1.5, 2.0, 2.5, 3.0, 3.5], "epsilon_2": [9.393, 14.064, 17.958, 19.978, 19.199, 17.777]}, "each_cells_hse06_gap_between_levels_at_gamma_ev": [0.802, 0.695, 0.606, 0.617, null], "hse06_shift_of_the_spectrum_ev": 0.248, "each_cells_refractive_index": [null, null, null, 5.142, 4.552], "notes_on_the_results": {"why_null": "Values of refractive_index and each_cells_refractive_index that aren't known to be sound are left out. Values of youngs_modulus_gpa and reuss_lower_bound_on_youngs_modulus_gpa that aren't known to be sound are left out.", "remarks": ["1 of the 6 melts showed Bragg peaks at first, and ended amorphous only when cooled again, faster.", "1 of the 6 melts ended with crystallites or stacked layers, and is left out.", "Cell 1 gave no response to a field. As VASP had left it, its gap in r²SCAN is under 0.25 eV on the spectrum's finer mesh, which is too narrow for a finite field, and its response is left out.", "Cell 3 gave no response to a field. As VASP had left it, its gap in r²SCAN is under 0.25 eV on the spectrum's finer mesh, which is too narrow for a finite field, and its response is left out.", "Cell 4 gave no response to a field. As VASP had left it, its gap in r²SCAN is under 0.25 eV on the spectrum's finer mesh, which is too narrow for a finite field, and its response is left out.", "HSE06's highest filled and lowest empty levels at Γ may be a defect's.", "HSE06's shift is how much further apart it puts the six levels on each side of the gap, on average, than r²SCAN does.", "Tauc's line is fitted to the cells' mean r²SCAN spectrum of independent electrons, raised by HSE06's shift, where α is 100,000 to 400,000 cm⁻¹.", "The cells that have a spectrum have a mean density of 5.633 g/cm³."]}, "run_times": ["melt and quench on a learned NEP in LAMMPS, and an anneal on PET-MAD-S 1.6, 6 runs (97 to 103 atoms): 737 to 2,039 s each on 4 vCPUs (AMD EPYC, Intel Xeon).", "r²SCAN+rVV10 relaxation in our DFT code, 5 runs (97 to 103 atoms): 76 to 208 s each on 8 vCPUs (AMD EPYC, Intel Xeon).", "r²SCAN optical spectrum and HSE06 levels in our DFT code, 5 runs (97 to 103 atoms): 110 to 139 s each on 16 vCPUs (AMD EPYC)."]}